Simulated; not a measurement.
{"formula": "Tl2Ce2MnSe6", "space_group": "C2/m", "property": "refractive index and optical absorption", "method": {"name": "r²SCAN+rVV10 by independent particles, moved to HSE06's gap, without excitons, local fields, phonons or spin–orbit coupling", "program": "dft", "known_error": "We have no test on magnets, and in our tests on 54 other crystals with direct gaps over 1.2 eV, it missed the refractive index measured below the gap by 3% on average."}, "notes": ["HSE06 can hold up moments and open a false gap in a compound that is really a metal, as many with one d electron or a mixed valence are.", "The onsets share the error of HSE06's gap. In our tests on 44 magnetic insulators of 3d metals, HSE06 missed the measured gap, mostly an edge of absorption, by 0.7 eV on average, and was usually too wide.", "Coordinates of k are in the reciprocal axes of the conventional cell.", "The remaining notes are on the crystal's structure and ground state.", "r²SCAN leaves the 4f electron of trivalent Ce at the Fermi level, which can make an insulator a metal. A partly filled 4f shell has several states in r²SCAN, and a calculation can end in one that is up to 0.1 eV per atom above the lowest.", "Without a U, the gap in r²SCAN+rVV10 of a compound with moments on an open d shell can be several times too narrow.", "r²SCAN+rVV10 can choose the wrong magnetic order, or give one to a crystal that really has none."], "caution": "Some of these results are doubtful; see the notes after them.", "values": {"refractive_index_at_long_wavelengths": 3.03, "electronic_permittivity": 9.16, "refractive_index_at_589_nm": 2.95, "refractive_index_at_589_nm_by_polarisation": {"at 45° from c": 2.77, "along b": 2.78, "at 28° from a": 3.28}, "birefringence_at_long_wavelengths": 0.195, "birefringence_at_589_nm": 0.506, "abbe_number": null, "onset_of_direct_absorption_at_1_per_μm_eV": 1.25, "onset_above_band_gap_eV": 0.11, "onset_of_direct_absorption_at_10_per_μm_eV": 1.35, "direct_absorption_at_589_nm_per_μm": 12, "efficiency_of_an_ideal_solar_cell_0.5_μm_thick_by_direct_absorption_percent": 29.7}, "structure": {"cell": {"a": 7.083, "b": 12.211, "c": 7.988, "beta": 107.31}, "sites": [["Tl", "4g", 0, 0.1689, 0], ["Ce", "4h", 0, 0.3334, 0.5], ["Mn", "2c", 0, 0, 0.5], ["Se", "4i", 0.2495, 0, 0.3001], ["Se", "8j", 0.2316, 0.162, 0.7043]], "relaxed_in": "r²SCAN+rVV10", "starting_structure": "a calculated one from the Alexandria database"}, "ground_state": {"method": "r²SCAN+rVV10", "program": "dft", "energy_above_hull_meV_per_atom": 83, "magnetic_order": "ferromagnetic"}, "notes_on_the_results": {"notes": ["Every transition is moved up by 0.67 eV, which makes the least direct gap 1.21 eV, as in HSE06. The band gap in HSE06 is 1.14 eV, and without phonons nothing is absorbed between the two.", "The transition across r²SCAN+rVV10's least direct gap, at a point near k = (0, 0.65, 0), is weak: its Kane energy 2|p|²/m is 0.02 eV, as a mean over polarisations. That is summed over the 2 transitions within about 0.03 eV of the lowest. The first transition at that point whose mean Kane energy is 1 eV or more lies 2.69 eV higher.", "The polarisations' onsets lie close together: their spread, from where one reaches 1 per μm to where all do, is 0.01 eV.", "Up to 8 eV, the mean ε₂, smoothed by 0.1 eV, has peaks of 5.7 at 1.5 eV, 5.7 at 2.9 eV and 9.7 at 5.7 eV.", "Light of 589 nm lies above the direct gap, so the index there is the real part of a complex one, which we haven't tested and which can change fast with the wavelength. The mean index doesn't rise from 656 nm to 486, where it is 3.01 and 2.98, so it has no Abbe number.", "Sunlight (AM1.5G) offers 42.8 mA/cm² above the band gap of 1.14 eV, of which a film 500 nm thick on a mirror, with no reflection at its front, absorbs 38.0 by direct transitions. With only the radiative loss of a perfect absorber with that gap, a film's efficiency would be 29.7%. That is as uncertain as the absorption near the edge.", "The shift exceeds the gap that it corrects, so the strength of the absorption near the edge is uncertain. Where that absorption is strong, the index is uncertain too, even at long wavelengths. In a magnet one shift for all transitions is crude, and those within an ion's own shell, which colour many such crystals, are missing. If p, d or f levels of Tl form a band edge, spin–orbit coupling mixes them, which can brighten a weak or forbidden transition, though not one that parity forbids. r²SCAN+rVV10 misplaces the f levels of Ce, so the transitions from or to them are unreliable.", "The remaining notes are on the crystal's structure and ground state.", "Its Ce comes out tetravalent, with no moment, which is doubtful in a compound without N, O, F or Cl: in our tests Ce was trivalent in all 30 such compounds that had a gap and a measured structure, though most of their formulas ask for that. So the real crystal, if it exists, may have moments on Ce, and then a narrower gap or none, whatever the method's usual error."]}, "run_times": {"this_property": ["HSE06 single point with band energies (11 atoms, 3×3×3 k-mesh, bands at 9 k-points, spin-polarised): 12 min on 16 vCPUs (Intel Xeon).", "r²SCAN+rVV10 single point with independent-particle optics, 2 runs (11 atoms, 162 k-points, spin-polarised): 1.9 min (1 k-point for the optics, 47 empty bands) and 22 min (88 empty bands, k·p interpolation between the k-points) on 16 vCPUs (Intel Xeon).", "Together these used 9.6 vCPU-hours."]}}